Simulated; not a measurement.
{"conductor": "Mo (bcc)", "grain_boundary": "asymmetric 33.6° boundary (-2 -13 5)/(-3 -3 2) (Σ33)", "guest": "C", "series": ["One C atom in each repeat of the asymmetric 33.6° boundary (-2 -13 5)/(-3 -3 2) (Σ33) of Mo (bcc)"], "method_of_the_energies": "Plane-wave PAW DFT in our DFT code, at 0 K, without vibrations or spin–orbit coupling. The periodic cell has 282 atoms, and two boundaries about 16 Å apart, which an inversion makes alike. r²SCAN relaxed its atoms (to 0.015 eV/Å, on a coarser mesh, and without the program's test for saddles) and its third vector. The energies are single points on a mesh of 16 k-points in the whole zone, in a single layer along the normal, with a Gaussian smearing of 0.15 eV extrapolated to none, and with the search for lower electronic states on. Those in PBEsol and RPBE are on r²SCAN's structures, scaled evenly to each method's own bulk volume. The plane waves fade out smoothly around 540 eV in r²SCAN, 510 eV in PBEsol and 510 eV in RPBE. The segregation energy is the cost of moving the guest to the boundary from the perfect crystal, so a negative one favours the boundary. In the perfect crystal the guest has the lowest of 2 forms that r²SCAN relaxed, in holes that a learned potential proposed or in an atom's place. That cell is fixed, and has 144 sites and 64 k-points. Any of the host's atoms that are gained or lost count at the bulk's energy. The clean boundary has the same cutoffs and k-points.", "method_of_the_resistance": "Landauer transmission at zero bias between two semi-infinite perfect crystals, from plane-wave PAW DFT in our DFT code, in r²SCAN, PBEsol and LAK (the meta-GGA of Lebeda, Aschebrock and Kümmel), all on one structure. The junction's potential comes from a slab of 407 atoms, with about 15 Å or more of each crystal, k-points that span 38 Å or more, a Gaussian smearing of 0.1 eV and no search for lower electronic states. Each crystal's potential comes from a bulk run of its own. The plane waves fade out smoothly around 540 eV in r²SCAN, 510 eV in PBEsol and 570 eV in LAK. The conductance per area, G, is averaged over the electrons' energies at 300 K, with the atoms at rest, and is summed over 42 inequivalent k-points in r²SCAN, on a fixed mesh of 10×8. With G₁ and G₂ the perfect crystals' ballistic conductances, the specific resistance is 1/G − (1/G₁ + 1/G₂)/2, a formula that takes the arriving electrons' directions to be randomised. 1 fΩ m² is 10⁻¹⁵ Ω m². The junction is one boundary of the periodic cell, cut midway to the next on each side, and not relaxed again. The program's second, refined self-consistent run was left out.", "structure_found_by": "The clean boundary is the lowest that r²SCAN relaxed after a search on learned potentials. The learned potential PET-MAD relaxed one C atom in each of 231 of the boundary's holes, which gave 76 unlike sites that lie within 4 Å of its plane and beside a disturbed atom. This series takes that potential's three lowest, and others spread evenly over its ranks. This one was number 3 from the lowest, and r²SCAN relaxed it, with no annealing. The guests repeat with the cell.", "tests": "For three lone O and C atoms at such boundaries in Ru and Cu, finer meshes at the boundary changed the segregation energy by at most 0.025 eV (2.5%). A finer sum over k-points, with 15 Å of each crystal in place of 11, changed the added resistance by at most 3% of itself. Thicker grains weren't tested with a guest. Without one, grains about 1.7 times as thick changed the resistance by 7% in MoSi2, by 4% in Cu and by under 2% in seven other conductors. On 15 ordered grain boundaries in 11 conductors, 25 Å of each crystal in the slab changed the resistance by at most 0.5%. As a second code, SIESTA with TBtrans repeated 21 of our smaller general boundaries and faults in PBEsol, on the same structures and by the same formula. Of those, 9 had guests, and all were drawn at random. Our DFT code's whole resistance differed from SIESTA's by a median 0.9%, and by at most 19%.", "lab_check": "We found no usable measurement of what a known amount of an impurity adds to a boundary's resistance. On elemental metals' clean boundaries this method missed its lab check, as in earlier studies, since real polycrystals resisted up to several times as much. These energies haven't been compared with measurements.", "geometry": {"chosen": "At random, from the boundaries with unlike planes on the two sides that fit a small periodic cell, are turned by over 15° and lie over 10° from a symmetric one, leaving out those near Σ3 to Σ11. It stands for a general boundary, but isn't a draw from a real film's.", "lower grain": {"plane": "(-2 -13 5)", "along_x": "[-1 -1 -3]"}, "upper grain": {"plane": "(-3 -3 2)", "along_x": "[-1 -1 -3]"}, "disorientation_deg": 33.6, "that_smallest_equivalent_rotation's_axis_from_the_boundary's_normal_deg": 90, "sigma": 33, "largest_strain_of_either_grain_in_the_plane_percent": 0.0, "r²SCAN_lattice_constants_A": [3.151, 3.151, 3.151]}, "guests_per_nm2": 0.72, "segregation_energy_eV": {"r²SCAN": -2.19, "PBEsol": -2.21, "RPBE": -2.03}, "resistance": {"r²SCAN": {"specific_resistance_fOhm_m2": 0.886, "conductance_per_fOhm_m2": 0.5851, "perfect_crystal's_ballistic_conductance_per_fOhm_m2": {"lower grain": 1.22, "upper grain": 1.21}, "percent_of_channels_reflected": {"lower grain": 52.2, "upper grain": 51.5}, "percent_that_must_reflect_for_want_of_a_channel_at_the_same_wavevector_of_this_cell": {"lower grain": 6.0, "upper grain": 4.0}, "change_in_the_resistance_on_every_other_k_point_percent": 1.0}, "PBEsol": {"specific_resistance_fOhm_m2": 0.858, "conductance_per_fOhm_m2": 0.6041, "perfect_crystal's_ballistic_conductance_per_fOhm_m2": {"lower grain": 1.27, "upper grain": 1.24}, "percent_of_channels_reflected": {"lower grain": 52.3, "upper grain": 51.5}, "percent_that_must_reflect_for_want_of_a_channel_at_the_same_wavevector_of_this_cell": {"lower grain": 5.0, "upper grain": 4.0}, "change_in_the_resistance_on_every_other_k_point_percent": 1.0}, "LAK": {"specific_resistance_fOhm_m2": 0.933, "conductance_per_fOhm_m2": 0.56, "perfect_crystal's_ballistic_conductance_per_fOhm_m2": {"lower grain": 1.18, "upper grain": 1.17}, "percent_of_channels_reflected": {"lower grain": 52.5, "upper grain": 52.0}, "percent_that_must_reflect_for_want_of_a_channel_at_the_same_wavevector_of_this_cell": {"lower grain": 6.0, "upper grain": 5.0}, "change_in_the_resistance_on_every_other_k_point_percent": 0.6}}, "its_range_across_methods_as_percent_of_their_mean": 8.4, "resistivity_that_one_such_boundary_across_a_line_every_10_nm_would_add_uOhm_cm": {"r²SCAN": 8.86, "PBEsol": 8.58, "LAK": 9.33}, "the_clean_boundary": {"r²SCAN_energy_J_m2": 2.08, "specific_resistance_fOhm_m2": {"r²SCAN": 0.838, "PBEsol": 0.813, "LAK": 0.886}}, "added_resistance": {"fOhm_m2": {"r²SCAN": 0.047, "PBEsol": 0.045, "LAK": 0.047}, "as_percent_of_the_clean": {"r²SCAN": 5.6, "PBEsol": 5.6, "LAK": 5.3}, "agreement": "Every method has the resistance rise.", "fOhm_m2_on_every_other_k_point": {"r²SCAN": 0.044, "PBEsol": 0.044, "LAK": 0.043}}, "the_boundary": {"about": "In r²SCAN, against the perfect crystal with as many atoms. An atom is disturbed if its dozen or so nearest neighbours lie, as a root mean square, over 0.27 Å from their places on either side. Those counts, the distances and the holes are of the host's atoms alone. A guest's neighbours reach to 1.25 times its shortest bond to another element, allowing for the atoms' sizes.", "guests": [{"height_over_the_boundary's_plane_A": 0.5, "neighbours_A": [["Mo", 2.06], ["Mo", 2.09], ["Mo", 2.16], ["Mo", 2.16], ["Mo", 2.17], ["Mo", 2.17]], "Voronoi_volume_A3": 10.0, "Bader_charge_e": -1.55}], "the_guest_in_the_bulk": {"sort": "an added atom", "neighbours_A": [["Mo", 1.95], ["Mo", 1.95], ["Mo", 2.18], ["Mo", 2.18], ["Mo", 2.18], ["Mo", 2.18]], "Voronoi_volume_A3": 9.2, "Bader_charge_e": -1.56}, "farthest_that_a_host_atom_moved_A": 0.25, "with_the_guests": {"repeat's_area_A2": 139.7, "excess_volume_A3_per_A2": 0.27, "disturbed_atoms_per_nm2": 32.2, "thickness_of_their_layer_A": 5.4, "change_in_pairs_within_3.8_A_per_nm2": {"Mo–Mo": -9.3}, "shortest_distances_A": {"Mo–Mo": {"here": 2.51, "in_the_bulk": 2.73}}, "roomiest_hole's_distance_to_its_atoms_A": {"here": 2.13, "in_the_bulk": 1.76}}, "clean": {"repeat's_area_A2": 139.7, "excess_volume_A3_per_A2": 0.24, "disturbed_atoms_per_nm2": 31.5, "thickness_of_their_layer_A": 5.3, "change_in_pairs_within_3.8_A_per_nm2": {"Mo–Mo": -8.6}, "shortest_distances_A": {"Mo–Mo": {"here": 2.5, "in_the_bulk": 2.73}}, "roomiest_hole's_distance_to_its_atoms_A": {"here": 2.09, "in_the_bulk": 1.76}}}, "structure": {"repeat_in_the_plane_A": [[10.4499, 0.0, 0.0], [0.0, 13.3676, 0.0]], "lower_crystal": {"fills_the_heights_below_A": 0.0, "vectors_A": [[-5.225, 0.0, 0.0], [0.0, -13.3676, 0.0], [0.475, 5.1985, 0.2239]], "atoms_A": [["Mo", 7.6, 4.085, -0.112]]}, "atoms_between_A": [["Mo", 2.849, 9.285, 0.106], ["Mo", 8.075, 9.286, 0.108], ["Mo", 8.552, 1.112, 0.341], ["Mo", 3.327, 1.111, 0.34], ["Mo", 3.799, 6.314, 0.563], ["Mo", 9.025, 6.314, 0.564], ["Mo", 4.272, 11.514, 0.781], ["Mo", 9.497, 11.513, 0.782], ["Mo", 4.75, 3.34, 1.01], ["Mo", 9.975, 3.339, 1.011], ["Mo", 0.002, 8.542, 1.225], ["Mo", 5.227, 8.543, 1.226], ["Mo", 0.475, 0.372, 1.457], ["Mo", 5.7, 0.372, 1.459], ["Mo", 0.954, 5.567, 1.679], ["Mo", 6.179, 5.568, 1.68], ["Mo", 6.647, 10.774, 1.914], ["Mo", 1.423, 10.774, 1.914], ["Mo", 1.9, 2.602, 2.135], ["Mo", 7.125, 2.599, 2.136], ["Mo", 7.603, 7.796, 2.342], ["Mo", 2.378, 7.798, 2.341], ["Mo", 8.077, 12.999, 2.583], ["Mo", 2.851, 13.002, 2.585], ["Mo", 3.331, 4.825, 2.795], ["Mo", 8.561, 4.823, 2.8], ["Mo", 9.016, 10.028, 3.014], ["Mo", 3.791, 10.031, 3.016], ["Mo", 4.274, 1.859, 3.262], ["Mo", 9.5, 1.859, 3.268], ["Mo", 4.749, 7.053, 3.466], ["Mo", 9.974, 7.051, 3.468], ["Mo", -0.01, 12.25, 3.69], ["Mo", 5.215, 12.252, 3.692], ["Mo", 5.721, 4.084, 3.928], ["Mo", 0.486, 4.082, 3.932], ["Mo", 0.945, 9.279, 4.129], ["Mo", 6.17, 9.279, 4.13], ["Mo", 1.419, 1.116, 4.356], ["Mo", 6.652, 1.109, 4.358], ["Mo", 1.895, 6.295, 4.571], ["Mo", 7.124, 6.292, 4.575], ["Mo", 7.587, 11.509, 4.842], ["Mo", 2.366, 11.517, 4.843], ["Mo", 2.862, 3.368, 5.049], ["Mo", 8.09, 3.357, 5.055], ["Mo", 3.325, 8.544, 5.237], ["Mo", 8.547, 8.54, 5.239], ["Mo", 9.031, 0.37, 5.507], ["Mo", 3.801, 0.379, 5.51], ["Mo", 4.285, 5.549, 5.677], ["Mo", 9.507, 5.537, 5.694], ["Mo", 9.919, 10.736, 5.902], ["Mo", 4.696, 10.742, 5.908], ["Mo", 5.225, 2.631, 6.148], ["Mo", -0.008, 2.631, 6.195], ["Mo", 0.472, 7.815, 6.355], ["Mo", 5.696, 7.81, 6.361], ["Mo", 0.924, 12.985, 6.557], ["Mo", 6.165, 12.996, 6.558], ["Mo", 1.447, 4.802, 6.874], ["Mo", 6.705, 4.79, 6.897], ["Mo", 1.88, 9.964, 7.029], ["Mo", 7.095, 9.961, 7.034], ["Mo", 2.331, 1.955, 7.193], ["Mo", 7.628, 1.945, 7.233], ["Mo", 2.857, 7.064, 7.369], ["Mo", 8.082, 7.068, 7.374], ["Mo", 8.432, 12.374, 7.788], ["Mo", 3.202, 12.43, 7.808], ["Mo", 3.852, 4.034, 8.132], ["Mo", 9.067, 4.044, 8.179], ["Mo", 9.436, 9.105, 8.249], ["Mo", 4.208, 9.094, 8.252], ["Mo", 5.09, 1.21, 8.378], ["Mo", 10.294, 1.033, 8.402], ["Mo", 0.064, 6.306, 8.434], ["Mo", 5.303, 6.295, 8.434], ["Mo", 5.446, 11.424, 8.592], ["Mo", 0.236, 11.39, 8.608], ["Mo", 2.598, 6.024, 9.645], ["Mo", 7.837, 6.024, 9.649], ["C", 4.5, 2.833, 9.671], ["Mo", 2.672, 1.663, 9.69], ["Mo", 7.927, 1.617, 9.714], ["Mo", 2.739, 10.64, 9.72], ["Mo", 7.962, 10.626, 9.731], ["Mo", 1.156, 3.794, 9.961], ["Mo", 1.354, 8.381, 9.986], ["Mo", 6.415, 3.772, 9.987], ["Mo", 6.576, 8.388, 10.008], ["Mo", 6.669, 12.8, 10.357], ["Mo", 1.417, 12.815, 10.372], ["Mo", 10.272, 6.036, 10.943], ["Mo", 5.062, 6.091, 10.954], ["Mo", 10.357, 1.653, 10.972], ["Mo", 5.133, 10.48, 11.003], ["Mo", 10.361, 10.476, 11.011], ["Mo", 5.204, 1.5, 11.12], ["Mo", 3.679, 3.805, 11.432], ["Mo", 3.679, 8.282, 11.487], ["Mo", 8.915, 8.271, 11.487], ["Mo", 8.882, 3.814, 11.522], ["Mo", 8.994, 12.767, 11.554], ["Mo", 3.752, 12.747, 11.575], ["Mo", 2.212, 6.064, 12.207], ["Mo", 7.441, 6.056, 12.218], ["Mo", 2.275, 1.625, 12.295], ["Mo", 2.278, 10.508, 12.306], ["Mo", 7.508, 10.506, 12.31], ["Mo", 7.526, 1.625, 12.319], ["Mo", 6.064, 8.276, 12.874], ["Mo", 0.838, 8.272, 12.874], ["Mo", 0.848, 3.843, 12.877], ["Mo", 6.054, 3.834, 12.884], ["Mo", 0.857, 12.747, 12.966], ["Mo", 6.098, 12.714, 12.987], ["Mo", 4.606, 6.04, 13.552], ["Mo", 9.836, 6.053, 13.562], ["Mo", 9.871, 1.615, 13.608], ["Mo", 9.869, 10.504, 13.615], ["Mo", 4.642, 10.497, 13.616], ["Mo", 4.627, 1.614, 13.646], ["Mo", 8.439, 8.27, 14.226], ["Mo", 3.213, 8.271, 14.229], ["Mo", 3.21, 3.841, 14.24], ["Mo", 8.443, 3.846, 14.242], ["Mo", 8.463, 12.743, 14.281], ["Mo", 3.233, 12.742, 14.281], ["Mo", 1.776, 6.057, 14.901], ["Mo", 6.995, 6.057, 14.903], ["Mo", 1.794, 10.502, 14.944], ["Mo", 7.023, 10.497, 14.951], ["Mo", 1.784, 1.604, 14.958], ["Mo", 7.02, 1.599, 14.96], ["Mo", 0.364, 3.83, 15.58], ["Mo", 5.584, 8.276, 15.586], ["Mo", 0.363, 8.281, 15.587], ["Mo", 5.592, 3.828, 15.592], ["Mo", 0.382, 12.736, 15.63], ["Mo", 5.605, 12.728, 15.633]], "upper_crystal": {"fills_the_heights_above_A": 15.942, "vectors_A": [[0.0, -4.4559, 0.0], [5.225, 0.0, 0.0], [-1.425, 2.2279, 0.6717]], "atoms_A": [["Mo", 9.388, 6.054, 16.278]]}}, "run_times": ["relaxations of the guest in the boundary's holes, on the learned potential PET-MAD (282 atoms): 467 s on 32 vCPUs (Intel Xeon).", "r²SCAN relaxation of the boundary with its guest, in our DFT code (282 atoms): 24 s on one H200.", "r²SCAN single points of the grains' perfect crystals, in our DFT code, 2 runs (1 atoms): 9 to 13 s each on one H200.", "r²SCAN relaxation of the clean boundary, in our DFT code (280 atoms): 13 s on one H200.", "relaxations of the guest in the perfect crystal's holes, on the learned potential PET-MAD (145 atoms): 44 s on 32 vCPUs (AMD EPYC).", "r²SCAN relaxation of the guest in the perfect crystal, in our DFT code, 2 runs (144 to 145 atoms): 14 to 24 s each on one H200.", "r²SCAN single point of the perfect supercell, in our DFT code, 2 runs (144 atoms): 8 to 79 s each on one H200.", "r²SCAN single point of the guest in the perfect crystal, in our DFT code (145 atoms): 89 s on one H200.", "PBEsol relaxation of the bulk, in our DFT code (1 atoms): 7 s on 16 vCPUs (AMD EPYC).", "PBEsol single point of the guest in the perfect crystal, in our DFT code (145 atoms): 55 s on one H200.", "PBEsol single point of the perfect supercell, in our DFT code (144 atoms): 38 s on one H200.", "RPBE relaxation of the bulk, in our DFT code (1 atoms): 9 s on 16 vCPUs (AMD EPYC).", "RPBE single point of the guest in the perfect crystal, in our DFT code (145 atoms): 60 s on one H100.", "RPBE single point of the perfect supercell, in our DFT code (144 atoms): 38 s on one H200.", "r²SCAN single point of the bicrystal with its guests, in our DFT code (282 atoms): 162 s on one H200.", "PBEsol single point of the bicrystal with its guests, in our DFT code (282 atoms): 92 s on one H200.", "PBEsol single points of the grains' perfect crystals, in our DFT code (1 atoms): 11 s on one H200.", "RPBE single point of the bicrystal with its guests, in our DFT code (282 atoms): 89 s on one H200.", "RPBE single points of the grains' perfect crystals, in our DFT code (1 atoms): 14 s on one H200.", "r²SCAN single point of the bicrystal, in our DFT code (280 atoms): 155 s on one H200.", "PBEsol single point of the bicrystal, in our DFT code (280 atoms): 84 s on one H200.", "RPBE single point of the bicrystal, in our DFT code (280 atoms): 87 s on one H200.", "r²SCAN transmission in our DFT code, 2 runs (406 to 407 atoms): 482 to 505 s each on one H200.", "PBEsol transmission in our DFT code, 2 runs (406 to 407 atoms): 444 to 473 s each on one H200.", "LAK transmission in our DFT code, 2 runs (406 to 407 atoms): 503 to 528 s each on one H200.", "r²SCAN relaxation of the boundary with its guests taken out again, in our DFT code (280 atoms): 22 s on one H200."]}